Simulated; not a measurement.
{"formula": "Er7FeI12", "space_group": "R-3", "property": "effective masses", "method": {"name": "r²SCAN+rVV10 without spin–orbit coupling or phonons, as the bare bands' conductivity masses, averaged over each edge's carriers at 300 K", "program": "Our DFT code and BoltzTraP2 26.3.1"}, "notes": ["A carrier's mass is the harmonic mean over directions.", "The distance to the next band is the least at one k-point, among the states within 0.1 eV of the edge.", "The masses are averaged over magnetic domains.", "A density-of-states mass is that of one band with both spins which would hold as many carriers.", "Spin–orbit coupling on its heavy atoms can change the masses markedly.", "Real 4f levels, which are left out, can lie within the gap, and then take the place of a band edge.", "The moments are held in their order, which a real crystal may have lost at 300 K. Another order, even of nearly the same energy, can halve or double a heavy mass.", "Coordinates of k are in the reciprocal axes of the conventional cell.", "The remaining notes are on the crystal's structure and ground state.", "Er is calculated as trivalent, with its 4f electrons held in the core, so their moment and levels are left out. Its PAW file is pslibrary's, regenerated with an added f projector that was set by agreement with VASP.", "Without a U, the gap in r²SCAN+rVV10 of a compound with moments on an open d shell can be several times too narrow.", "r²SCAN+rVV10 can choose the wrong magnetic order, or give one to a crystal that really has none."], "caution": "Some of these results are doubtful; see the notes after them.", "structure": {"cell": {"a": 15.222, "c": 10.556}, "sites": [["Er", "3a", 0, 0, 0], ["Er", "18f", 0.0431, 0.1555, 0.3653], ["Fe", "3b", 0, 0, 0.5], ["I", "18f", 0.0166, 0.5868, 0.1607], ["I", "18f", 0.0507, 0.1805, 0.8378]], "relaxed_in": "r²SCAN+rVV10", "starting_structure": "a calculated one from the Materials Project"}, "values": {"electron_mass_mₑ": 4.1, "electron_masses_by_direction_mₑ": {"in the ab plane": 5.8, "along c": 2.5}, "electron_density_of_states_mass_mₑ": 3.1, "effective_density_of_conduction_states_at_300_K_per_cm3": 1.3e+20, "conduction_bottom_at": "near k = (0.12, −0.11, 0.34)", "distance_to_the_next_conduction_band_of_its_spin_eV": 0.12, "distance_to_the_conduction_bottom_of_the_other_spin_eV": 0.13, "hole_mass_mₑ": 1.8, "hole_masses_by_direction_mₑ": {"in the ab plane": 2.0, "along c": 1.4}, "hole_density_of_states_mass_mₑ": 2.3, "effective_density_of_valence_states_at_300_K_per_cm3": 8.9e+19, "valence_top_at": "near k = (0.25, 0.18, 0.02)", "distance_to_the_next_valence_band_of_its_spin_eV": 0.03, "distance_to_the_valence_top_of_the_other_spin_eV": 0.12}, "ground_state": {"method": "r²SCAN+rVV10", "program": "our DFT code", "energy_above_hull_meV_per_atom": 0, "magnetic_order_without_4f_moments": "ferrimagnetic", "kind_of_order_is_decided_in_this_method": false}, "notes_on_the_results": {"notes": ["Spin–orbit coupling, which is left out, may take much of so narrow a gap or invert it, which would make these masses false.", "The real crystal may be a metal, without these band edges.", "The remaining notes are on the crystal's structure and ground state.", "The magnetic order is undecided, since the lowest states are too close to rank with confidence.", "The gap depends on the order: in r²SCAN+rVV10 and on the same k-points, another state, with opposed spins and no net moment, has a gap that is 0.07 eV wider.", "A distortion to a lower symmetry strains the crystal by up to 0.3% and shifts atoms by up to 0.06 Å, which is averaged out in the structure that is given."], "on_the_method": {"known_error": "We have no test on magnets or on bands as narrow as its electrons', whose masses depend strongly on the functional, and whose real carriers often hop as small polarons."}}, "run_times": {"this_property": ["Our DFT code, r²SCAN+rVV10 single point with band energies, 6 runs (20 atoms, 4×4×4 k-mesh, spin-polarised): from 99 s (bands at 2 k-points) to 4.3 min (bands at 320 k-points) on 16 vCPUs (AMD EPYC), summing to 19 min.", "BoltzTraP2, band interpolation and Boltzmann transport (20 atoms, 7 bands, 556 irreducible k-points): 4 s on 4 vCPUs (AMD EPYC).", "Together these used 5.2 vCPU-hours."]}}